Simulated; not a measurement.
{"formula": "Hf4RuZn3", "space_group": "P4/mmm", "property": "plasma frequency and Fermi velocity", "method": {"name": "r²SCAN", "program": "The DFT code and BoltzTraP2 26.3.1", "known_error": "In our tests on 28 metals, its plasma frequencies missed the measured ones by 13% in the median and were mostly too high, most of all in the magnets Fe and FeSn, at 1.7 and 2.6 times the measured."}, "notes": ["BoltzTraP2 interpolated the bands from 900 irreducible k-points. The sums over the Fermi surface are at 300 K, without spin–orbit coupling. The plasma frequency is Drude's, unscreened. All electrons are taken to have one mean free path λ, which isn't calculated. Correlations that make electrons heavier are left out."], "structure": {"cell": {"a": 3.257, "c": 13.151}, "sites": [["Hf", "2g", 0, 0, 0.1217], ["Hf", "2g", 0, 0, 0.3744], ["Ru", "1c", 0.5, 0.5, 0], ["Zn", "1d", 0.5, 0.5, 0.5], ["Zn", "2h", 0.5, 0.5, 0.2496]], "relaxed_in": "r²SCAN", "starting_structure": "a calculated one from the Alexandria database"}, "values": {"plasma_frequency_eV": 2.22, "rms_fermi_velocity_1e5_m_per_s": 3.59, "resistivity_times_mean_free_path_1e-16_ohm_m2": 37.4, "lowest_plasma_frequency_eV": 2.2, "highest_plasma_frequency_eV": 2.23, "resistivity_times_mean_free_path_along_best_axis_1e-16_ohm_m2": 36.0, "resistivity_times_mean_free_path_along_worst_axis_1e-16_ohm_m2": 38.1}, "ground_state": {"method": "r²SCAN", "program": "dft", "energy_above_hull_meV_per_atom": 22, "magnetic_order": "none"}, "notes_on_the_results": {"notes": ["The plasma frequency is 2.23 eV in the ab plane and 2.20 along c, with a root mean square of 2.22. On their own k-mesh, these sums have 0.26 states per eV and atom at the Fermi level.", "The resistivity times λ is 38.1 × 10⁻¹⁶ Ω m² in the ab plane and 36.0 along c, with a harmonic mean of 37.4."]}, "run_times": {"this_property": ["r²SCAN single point with band energies, 2 runs (8 atoms, 288 k-points): 18 s (bands at 70 k-points) and 24 s (bands at 156 k-points) on 4 vCPUs (AMD EPYC).", "r²SCAN single point with band energies, 5 runs (8 atoms, 288 k-points): from 14 s (bands at 360 k-points) to 19 s (bands at 320 k-points) on 16 vCPUs (AMD EPYC), summing to 84 s.", "BoltzTraP2, band interpolation and Boltzmann transport, 4 runs (8 atoms): from 3 s (6 bands, 70 irreducible k-points) to 8 s (7 bands, 900 irreducible k-points) on 4 vCPUs (AMD EPYC), summing to 18 s.", "Together these used 26 vCPU-minutes."]}}